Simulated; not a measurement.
{"formula": "RbK5I6", "space_group": "C2/m", "property": "band gap", "method": {"name": "HSE06, without phonons or spin–orbit coupling, but for the values that name the coupling", "program": "dft"}, "notes": ["The change that spin–orbit coupling makes to the gap is from HSE06 made self-consistent with it."], "structure": {"cell": {"a": 8.644, "b": 14.969, "c": 8.642, "beta": 109.49}, "sites": [["Rb", "2a", 0, 0, 0], ["K", "2d", 0, 0.5, 0.5], ["K", "4g", 0, 0.3327, 0], ["K", "4h", 0, 0.1646, 0.5], ["I", "4i", 0.256, 0, 0.7467], ["I", "8j", 0.2449, 0.3299, 0.7457]], "relaxed_in": "r²SCAN+rVV10", "starting_structure": "a calculated one from the Alexandria database"}, "values": {"band_gap_eV": 5.0, "gap_type": "direct", "valence_top_at": "Γ", "conduction_bottom_at": "Γ", "least_direct_gap_eV": 5.0, "band_gap_with_spin_orbit_eV": 4.66, "least_direct_gap_with_spin_orbit_eV": 4.66}, "ground_state": {"method": "r²SCAN+rVV10", "program": "dft", "energy_above_hull_meV_per_atom": 1, "band_gap_eV": 4.54, "band_gap_with_spin_orbit_eV": 4.23, "magnetic_order": "none"}, "notes_on_the_results": {"on_the_method": {"known_error": "In our tests on ten ionic halides to which it gave 4 to 6 eV, HSE06 was 1.1 to 2.6 eV narrower than the measured band gap."}}, "run_times": {"this_property": ["HSE06 single point with band energies (12 atoms, 18 k-points, bands at 4 k-points): 13 s on 16 vCPUs (AMD EPYC).", "HSE06 single point (12 atoms, 8 k-points): 7 s on 16 vCPUs (AMD EPYC).", "HSE06+SOC single point (12 atoms, 8 k-points): 37 s on 16 vCPUs (AMD EPYC).", "Together these used 15 vCPU-minutes."]}}